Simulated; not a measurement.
{"formula": "YPt3", "space_group": "Pm-3m", "property": "surface energy and work function", "of": {"face": "(1 0 0)", "terminations": ["YPt, with 2 Pt at 2.05 Å beneath it as cut", "2 Pt, with YPt at 2.05 Å beneath it as cut"]}, "method": {"name": "r²SCAN on a slab", "program": "dft", "known_error": "In our r²SCAN tests, work functions were 0.2 eV too low on average and up to 0.7 (37 faces of 16 crystals), and five elements' mean surface energies within 21% of measurement; compounds' are untested."}, "notes": ["The surface stress is rough: in our test on one face of a metal, it went from 0.8 to 1.9 N/m with the mesh and the thickness.", "The cut breaks 23.8 Pt–Pt (2.90 Å) and 23.8 Y–Pt (2.90 Å) bonds per nm², for the two new faces together.", "The slab's two sides differ, so its energy and stress are their means, and any pair of numbers is in the order of the terminations.", "The slab is bare and stoichiometric. A learned potential (PET-OMat) chose its cut and starting positions, from which r²SCAN relaxed it, with its middle held. A reconstruction may have been missed, and no other thickness was tried.", "The values leave out spin–orbit coupling."], "structure": {"cell": {"a": 4.096}, "sites": [["Y", "1a", 0, 0, 0], ["Pt", "3c", 0, 0.5, 0.5]], "relaxed_in": "r²SCAN", "starting_structure": "a measured one from the Crystallography Open Database", "slab": {"atoms": 16, "thickness_A": 16.4, "surface_cell": {"a": 4.1, "b": 4.1, "gamma": 90.0}}}, "values": {"mean_surface_energy_J_per_m2": 1.94, "work_function_eV": [3.9, 5.22], "mean_tensile_surface_stress_averaged_over_directions_N_per_m": 2.1, "outer_atoms_move_out_from_slab_middle_A": [{"Y": 0.09, "Pt": -0.14}, {"Pt": -0.08}]}, "ground_state": {"method": "r²SCAN", "program": "dft", "energy_above_hull_meV_per_atom": 0, "magnetic_order": "none"}, "notes_on_the_results": {"notes": ["Another cut of this face gives 2.02 J/m²."]}, "run_times": {"this_property": ["The learned potential PET-OMat, first guess at the structure, which DFT may not use (4 atoms): 13 s on 4 vCPUs (Intel Xeon).", "The learned potential PET-OMat, screening and relaxations of candidate slabs, 3 runs (at most 112 atoms): from 24 s (1 face) to 87 s (8 faces) on 16 vCPUs, summing to 2.3 min.", "r²SCAN relaxation in a fixed cell, 2 runs (cell with vacuum, 4 steps): 49 s (28 atoms, 49 k-points) and 1.9 min (40 atoms, 35 k-points) on 4 vCPUs.", "r²SCAN relaxation in a fixed cell, 3 runs (cell with vacuum, 4 steps): from 14 s (16 atoms, 81 k-points) to 33 s (32 atoms, 49 k-points) on 16 vCPUs (AMD EPYC), summing to 73 s.", "r²SCAN single point, 6 runs: from 16 s (4 atoms, 3,136 k-points) to 57 s (8 atoms, 1,610 k-points) on 4 vCPUs, summing to 3.2 min.", "r²SCAN single point, 3 runs (cell with vacuum): from 16 s (16 atoms, 196 k-points) to 54 s (32 atoms, 100 k-points) on 16 vCPUs (AMD EPYC), summing to 1.7 min.", "r²SCAN single point (40 atoms, 70 k-points, cell with vacuum): 4 s on one H100 GPU.", "Together these used 1.8 vCPU-hours and 4 s of an H100.", "These runs were for 5 cuts of its faces together."]}}